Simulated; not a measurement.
{"formula": "VCrRhIr", "space_group": "Pmmm", "property": "Bader charges", "method": {"name": "r²SCAN, with Bader's analysis of the density", "program": "our DFT code", "known_error": "In our tests on over 100 crystals, our DFT code's and VASP's mean charges of an element differed by 0.01 e in the median, and by about 0.3 e at most, in perchlorates, where our DFT code's match a calculation with all the electrons."}, "notes": ["A Bader charge is not an oxidation state: in a salt it's usually smaller, and in an alloy it also counts how the atoms share the space.", "Our own script averages the atoms' charges, and gives any maximum of the density on a bond between two like atoms of a non-metal or metalloid to those atoms.", "Electrons between the atoms, as in an electride, count as an atom's unless the density has a maximum there.", "The values leave out spin–orbit coupling.", "The remaining notes are on the crystal's structure and ground state.", "r²SCAN puts the magnetic metals Cr, Fe and Co too low in energy beside many of their compounds, so one that has been made can seem unstable, most of all where that element is among its competing phases.", "r²SCAN can give a metal moments that are too large, or that the real one lacks, and can choose the wrong order."], "values": {"mean_charges_e": {"V": 1.19, "Cr": 0.86, "Rh": -0.8, "Ir": -1.25}, "mean_basin_volumes_Å3": {"V": 9.3, "Cr": 9.9, "Rh": 16.2, "Ir": 18.7}}, "structure": {"cell": {"a": 3.595, "b": 3.902, "c": 3.858}, "sites": [["V", "1a", 0, 0, 0], ["Cr", "1g", 0, 0.5, 0.5], ["Rh", "1f", 0.5, 0.5, 0], ["Ir", "1d", 0.5, 0, 0.5]], "relaxed_in": "r²SCAN", "starting_structure": "a calculated one from the Alexandria database"}, "ground_state": {"method": "r²SCAN", "program": "our DFT code", "energy_above_hull_meV_per_atom": 39, "magnetic_order": "antiferromagnetic"}, "run_times": {"this_property": ["Our DFT code, r²SCAN single point with Bader charges (8 atoms, 784 k-points, spin-polarised): 20 s on 16 vCPUs (AMD EPYC)."]}}